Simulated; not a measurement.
{"formula": "Mg5Ag2Ga5", "space_group": "C2/m", "property": "Bader charges", "method": {"name": "r²SCAN, with Bader's analysis of the density", "program": "our DFT code", "known_error": "In our tests on over 100 crystals, our DFT code's and VASP's mean charges of an element differed by 0.01 e in the median, and by about 0.3 e at most, in perchlorates, where our DFT code's match a calculation with all the electrons."}, "notes": ["Sites are numbered by element in the order of the structure's list, and are given only where an element's atoms differ by 0.05 e or more.", "A Bader charge is not an oxidation state: in a salt it's usually smaller, and in an alloy it also counts how the atoms share the space.", "Our own script averages the atoms' charges, and gives any maximum of the density on a bond between two like atoms of a non-metal or metalloid to those atoms.", "Electrons between the atoms, as in an electride, count as an atom's unless the density has a maximum there."], "structure": {"cell": {"a": 14.362, "b": 4.384, "c": 9.432, "beta": 130.05}, "sites": [["Mg", "2a", 0, 0, 0], ["Mg", "4i", 0.095, 0, 0.4023], ["Mg", "4i", 0.1831, 0, 0.828], ["Ag", "4i", 0.3493, 0, 0.7541], ["Ga", "2d", 0, 0.5, 0.5], ["Ga", "4i", 0.274, 0, 0.3432], ["Ga", "4i", 0.432, 0, 0.1455]], "relaxed_in": "r²SCAN", "starting_structure": "a calculated one from the Alexandria database"}, "values": {"mean_charges_e": {"Mg": 1.53, "Ag": -1.21, "Ga": -1.05}, "charges_of_unlike_sites_e": {"Mg1": 1.56, "Mg2": 1.55, "Mg3": 1.5, "Ga1": -0.91, "Ga2": -0.63, "Ga3": -1.54}, "mean_basin_volumes_Å3": {"Mg": 7.1, "Ag": 26.3, "Ga": 27.9}}, "ground_state": {"method": "r²SCAN", "program": "our DFT code", "energy_above_hull_meV_per_atom": 63, "magnetic_order": "none"}, "run_times": {"this_property": ["Our DFT code, r²SCAN single point with Bader charges (12 atoms, 432 k-points): 22 s on 16 vCPUs (AMD EPYC)."]}}